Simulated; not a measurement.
{"formula": "LiFe2Br6", "space_group": "C2/c", "property": "electric field gradients and quadrupole couplings", "method": {"name": "r²SCAN+U+rVV10 (U = 2.5 eV on Fe)", "program": "dft", "known_error": "In our tests on 74 crystals, none a known magnet or with a U, 83 quadrupole couplings lay typically 10% from the measured ones, but small ones can be far off, and in four salts with nearly degenerate d orbitals Fe's Mössbauer splittings were mostly 1.6 to 3 times too large."}, "notes": ["The gradients are for atoms at rest. Vzz is the tensor's principal value of largest size. A coupling is the size of eQVzz/h, for the isotope's tabulated quadrupole moment Q (Stone, IAEA, INDC(NDS)-0833, 2021). A site's number counts its element's sites in the structure's order.", "The gradients are those of the magnetic state, whose order, uneven filling of the orbitals or slight distortion can give a site a gradient or an asymmetry that the structure's symmetry forbids. Where it makes a site's atoms differ, the largest is given. An NQR line leaves out the hyperfine field of that order, which would split it.", "The remaining notes are on the crystal's structure and ground state.", "In our tests on five chlorides and bromides, the gap in r²SCAN with a U was up to 1.5 eV too narrow.", "r²SCAN+U+rVV10 can choose the wrong magnetic order, or give one to a crystal that really has none."], "caution": "Some of these results are doubtful; see the notes after them.", "values": {"sites": {"Li": {"Vzz_1e21_V_per_m2": -0.039, "asymmetry": 0.96, "isotope": "7Li", "quadrupole_coupling_size_MHz": 0.037, "highest_NQR_line_MHz": 0.021}, "Fe": {"Vzz_1e21_V_per_m2": 6.55, "asymmetry": 0.64}, "Br1": {"Vzz_1e21_V_per_m2": -21.4, "asymmetry": 0.03, "Vzz_axis": "at 89° to its shortest bond (to Fe)", "isotope": "79Br", "quadrupole_coupling_size_MHz": 160, "highest_NQR_line_MHz": 79.9}, "Br2": {"Vzz_1e21_V_per_m2": 21.3, "asymmetry": 0.39, "Vzz_axis": "towards a neighbouring Fe", "isotope": "79Br", "quadrupole_coupling_size_MHz": 159, "highest_NQR_line_MHz": 81.4}, "Br3": {"Vzz_1e21_V_per_m2": 21.2, "asymmetry": 0.36, "Vzz_axis": "towards a neighbouring Fe", "isotope": "79Br", "quadrupole_coupling_size_MHz": 158, "highest_NQR_line_MHz": 80.8}}}, "structure": {"cell": {"a": 9.638, "b": 9.142, "c": 13.19, "beta": 111.12}, "sites": [["Li", "4e", 0, 0.2152, 0.25], ["Fe", "8f", 0.224, 0.1305, 0.916], ["Br", "8f", 0.0638, 0.3376, 0.9155], ["Br", "8f", 0.1117, 0.094, 0.4307], ["Br", "8f", 0.2164, 0.3715, 0.243]], "relaxed_in": "r²SCAN+U+rVV10 (U = 2.5 eV on Fe)", "starting_structure": "a guess, made by putting other elements into another crystal's structure, and relaxing or resizing it with learned potentials"}, "ground_state": {"method": "r²SCAN+U+rVV10", "program": "dft", "energy_above_hull_meV_per_atom": 75, "magnetic_order": "antiferromagnetic"}, "notes_on_the_results": {"notes": ["By Löwdin's projections, Br1's p orbital along the axis of Vzz holds 1.92 electrons, and the two across it 1.76 each on average; Br2's p orbital along the axis of Vzz holds 1.74 electrons, and the two across it 1.92 each on average; Br3's p orbital along the axis of Vzz holds 1.74 electrons, and the two across it 1.92 each on average. These counts move charge from anions to cations, so they compare only between sites with like neighbours, and to about 0.03 electron. In our tests an imbalance of under 0.2 electron followed the gradient poorly.", "Where the asymmetry is near 1, Vzz's sign and axis say little.", "The remaining notes are on the crystal's structure and ground state.", "The crystal's relaxation moved far from the starting structure."]}, "run_times": {"this_property": ["r²SCAN+U+rVV10 single point with electric field gradients (18 atoms, 75 k-points, spin-polarised): 68 s on 16 vCPUs (AMD EPYC).", "r²SCAN+U+rVV10 single point (18 atoms, 75 k-points, spin-polarised): 62 s on 16 vCPUs (AMD EPYC).", "Together these used 35 vCPU-minutes."]}}